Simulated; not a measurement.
{"formula": "WPd6Ga", "space_group": "P4/mmm", "property": "Bader charges", "method": {"name": "r²SCAN, with Bader's analysis of the density", "program": "our DFT code", "known_error": "In our tests on over 100 crystals, our DFT code's and VASP's mean charges of an element differed by 0.01 e in the median, and by about 0.3 e at most, in perchlorates, where our DFT code's match a calculation with all the electrons."}, "notes": ["A Bader charge is not an oxidation state: in a salt it's usually smaller, and in an alloy it also counts how the atoms share the space.", "Our own script averages the atoms' charges, and gives any maximum of the density on a bond between two like atoms of a non-metal or metalloid to those atoms.", "Electrons between the atoms, as in an electride, count as an atom's unless the density has a maximum there.", "The values leave out spin–orbit coupling."], "caution": "The crystal's structure or ground state is in some doubt; see the notes after the results.", "structure": {"cell": {"a": 3.886, "c": 7.825}, "sites": [["W", "1a", 0, 0, 0], ["Pd", "1c", 0.5, 0.5, 0], ["Pd", "1d", 0.5, 0.5, 0.5], ["Pd", "4i", 0, 0.5, 0.2444], ["Ga", "1b", 0, 0, 0.5]], "relaxed_in": "r²SCAN", "starting_structure": "a calculated one from the Alexandria database"}, "values": {"mean_charges_e": {"W": 1.13, "Pd": -0.29, "Ga": 0.61}, "mean_basin_volumes_Å3": {"W": 13.8, "Pd": 15.3, "Ga": 12.5}}, "ground_state": {"method": "r²SCAN", "program": "our DFT code", "energy_above_hull_meV_per_atom": 69, "magnetic_order": "ferromagnetic", "kind_of_order_is_decided_in_this_method": false}, "notes_on_the_results": {"notes": ["The remaining notes are on the crystal's structure and ground state.", "The magnetic order is undecided, since the lowest states are too close to rank with confidence. DFT often gives a metal weak moments that the real one lacks, so this one's may not be real.", "The moments vanish in a run with spin–orbit coupling, so the magnetic order that is given may exist only without it."]}, "run_times": {"this_property": ["Our DFT code, r²SCAN single point with Bader charges (8 atoms, 784 k-points, spin-polarised): 79 s on 4 vCPUs (AMD EPYC)."]}}